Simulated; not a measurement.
{"step": "CH3C(CH2)N* → CH3CN* + CH2*", "face": "NiSi(111)", "about": "Part of a network of reactions for the thermal atomic layer deposition of NiSi on itself. The slab was cut from the crystal at rev-vdW-DF2's lattice (a = 5.156, b = 3.364, c = 5.600 Å), and is 8.2 Å thick, with its lowest 57% of atoms held and Ni and Si outermost. In rev-vdW-DF2 it had the lowest surface energy, by only 1 to 3%, of 39 endings of 9 low-index faces that aren't polar, each in its smallest cell, at chemical potentials midway between those of the film's equilibria with its two neighbouring solids. In rev-vdW-DF2's tests of this slab with Cl, CO and an adatom, a finer k-mesh than the energies' moved an energy of adsorption by up to 0.01 eV (0.8%), a wider cell (where the site was the same) by 0.009 eV (0.7%), and more held layers by 0.03 eV (2.3%), where the percentages are of those energies' mean size.", "method": "Plane-wave PAW DFT in our DFT code. rev-vdW-DF2 made the structures and vibrations, from starts that learned potentials proposed, and r²SCAN+rVV10, optB88-vdW and RPBE are single points on those structures. optB88-vdW is close kin to rev-vdW-DF2, so their agreement shows little, and RPBE has no dispersion, so it binds large fragments too weakly. A star marks what is adsorbed. Each fragment is alone in its cell on a clean face, where a film that grows is crowded and rough. Energies are electronic, with no zero-point energy unless they say so. The slab is Ni42Si48, with its lowest 51 atoms held, in a cell of 1.16 nm² by 25 Å, with a dipole correction. Its k-mesh is 2×2 shifted for structures and 3×3 shifted for energies, which are extrapolated from a Gaussian smearing of 0.2 eV. Each energy had a search for lower electronic states. rev-vdW-DF2's also tested for a magnet, and the other methods have spin only where it found one. Wavenumbers are with the slab held still, so by the reduced mass the stretch of a bond to one of its atoms is too low, by up to about half where that atom is much the lighter. Reactants and products are each at their lowest found, and apart, from runs that aren't among those timed here. Atoms count as bonded within 1.22 times the sum of their covalent radii plus 0.1 Å, and hollows of different stacking aren't told apart.", "search": "The learned potential PET-MAD began 18 scans and 40 guesses with the bonds half made, and refined the lowest, which it also tried at 24 other places. Another learned potential climbed from 32 copies of the lowest tops. DFT tried 1 of the lowest paths, and a lower one may exist. Moves between sites and conformers are taken to be faster than the step. One calculator jumped between all these structures, which is the likely cause of any warning on its trajectory's energy.", "known_errors": ["Against 15 barriers of small molecules on Ru, Rh, Ir and NiAl, derived from measurements (three are those of functionals that match molecular beams, one of them RPBE), the mean absolute error was 0.41 eV (46% of the mean size) in rev-vdW-DF2, 0.50 (55%) in r²SCAN+rVV10, 0.35 (39%) in optB88-vdW and 0.16 (18%) in RPBE. On average rev-vdW-DF2 put the 7 from the gas 0.56 eV (77%) too low, the 5 splittings on the surface 0.29 eV (31%) too low and the 3 recombinations 0.28 eV (22%) too high. In rev-vdW-DF2, 29 differences between them of over 0.2 eV (0.87 on average) were 58% off, and 86% had the right sign. So rev-vdW-DF2 missed our pass mark (0.2 eV and 25%, with differences under 50% off and 85% right in sign). RPBE met it. Trends between faces are barely tested. No measured case had a halogen, a precursor or a large ligand, or was on Mo or a silicide.", "A random 162 steps were searched again on PET-MAD alone, about three times as hard and from another seed. In rev-vdW-DF2 its top was over 0.1 eV lower (about 14% of a typical barrier) in 24, and that much higher in 11. Only 10 of the lower ones were converged saddles that lead to the products, and those were at most 0.5 eV lower.", "As a test of the program alone, VASP made r²SCAN+rVV10 single points on the same structures for 1099 steps of smaller fragments without spin. Its barriers differed from our DFT code's by a mean 0.004 eV (0.6% of their mean size), and by at most 0.03."], "outcome": "The top is a saddle that was converged on DFT's forces, with a negative curvature along its mode. DFT relaxations from its two sides gave the structures before and after it. Those could stop at 0.05 eV/Å, so either may be a shelf and no true minimum.", "top_above_the_reactants_eV": {"rev-vdW-DF2": 1.63, "r²SCAN+rVV10": 1.63, "optB88-vdW": 1.6, "RPBE": 1.68, "range": "0.08 eV, 5% of their mean size (0.03 eV without RPBE)"}, "reaction_energy_eV": {"rev-vdW-DF2": 0.09, "r²SCAN+rVV10": 0.0, "optB88-vdW": 0.11, "RPBE": 0.21, "range": "0.21 eV, 205% of their mean size (0.11 eV without RPBE)", "signs": "too near zero to tell"}, "rates": {"about": "By transition-state theory, at kT/h over the highest in free energy of the top and the two sides, with no tunnelling, diffusion or count of equivalent paths. Where two fragments meet, a constant is per site, and is to be multiplied by both coverages. The adsorbate's atoms vibrate harmonically on a rigid slab, with imaginary modes and those under 50 cm⁻¹ raised to that, which understates the entropy of what is loosely bound.", "°C": [200, 300, 400], "forward": {"rev-vdW-DF2_zero_point_change_to_the_top_eV": -0.11, "rev-vdW-DF2_prefactor_over_the_top_at_300_°C_per_s": "5.2e+12", "log10_rate_constant_per_s": {"rev-vdW-DF2": [-3.6, -0.7, 1.4], "r²SCAN+rVV10": [-3.7, -0.7, 1.3], "optB88-vdW": [-3.3, -0.5, 1.5], "RPBE": [-4.1, -1.1, 1.0], "range": [0.8, 0.6, 0.5], "range_without_RPBE": [0.4, 0.2, 0.2]}}, "backward": {"rev-vdW-DF2_zero_point_change_to_the_top_eV": -0.03, "rev-vdW-DF2_prefactor_over_the_top_at_300_°C_per_s": "1.1e+13", "log10_rate_constant_per_s": {"rev-vdW-DF2": [-3.1, -0.2, 1.8], "r²SCAN+rVV10": [-4.1, -1.1, 1.1], "optB88-vdW": [-2.5, 0.2, 2.2], "RPBE": [-2.3, 0.4, 2.3], "range": [1.8, 1.5, 1.2], "range_without_RPBE": [1.6, 1.3, 1.1]}}}, "in_rev-vdW-DF2": {"apart": {"CH3C(CH2)N*": "C to 1 Si; N to 1 Ni and 1 Si", "CH2*": "C to 2 Si", "CH3CN*": "C to 1 Ni and 1 Si; N to 2 Si"}, "along_the_path": {"before": {"eV_against_the_top_on_the_structures_mesh": -1.03, "parting_C1–C4_Å": 1.57, "bonded": "C to 1 Si (×2); N to 2 Si"}, "top": {"eV_against_the_top_on_the_structures_mesh": 0.0, "parting_C1–C4_Å": 2.18, "bonded": "C to 2 Si; C to 1 Si; N to 2 Si"}, "after": {"eV_against_the_top_on_the_structures_mesh": -1.07, "parting_C1–C4_Å": 3.19, "bonded": "C to 2 Si; C to 1 Ni and 1 Si; N to 2 Si"}}, "at_the_top": {"bonds_to_the_slab_Å": {"C1–Si(s)": [1.93, 2.27], "C4–Si(s)": [1.86], "N9–Si(s)": [1.78, 1.88]}, "own_bonds_Å": {"C1–H2": 1.1, "C1–H3": 1.1, "C4–C5": 1.5, "C5–H6": 1.1, "C5–H7": 1.1, "C5–H8": 1.1, "C4–N9": 1.4}, "bader_charge_e": -2.7, "bader_charges_e": {"C1": -0.93, "H2": 0.06, "H3": 0.04, "C4": -0.23, "C5": 0.03, "H6": 0.03, "H7": 0.01, "H8": 0.03, "N9": -1.74}, "work_function_eV": {"clean": 4.92, "with_it": 4.4}, "largest_move_of_a_slab_atom_Å": 1.16, "wavenumbers_cm-1": "264i 160 197 211 259 285 343 377 487 557 592 662 820 876 932 972 1093 1156 1318 1337 1408 1418 2919 2961 2974 3020 3034", "structure_Å": "C1 0.00 0.00 1.58; H2 0.73 0.62 2.13; H3 -0.61 -0.57 2.29; C4 -1.02 1.88 1.20; C5 -1.74 2.17 2.48; H6 -2.32 3.10 2.35; H7 -2.43 1.36 2.75; H8 -1.02 2.34 3.29; N9 -0.11 2.86 0.75; Si(s) -1.46 0.58 -0.06; Si(s) 0.91 -0.84 0.11; Si(s) -0.62 4.40 -0.19; Si(s) 1.16 2.34 -0.38"}}, "notes_on_the_results": {"doubts": ["The top moves an atom of the slab by 1.16 Å, so it doesn't simply lie on the face as that was cut."]}, "run_times": ["a search for a fragment's poses with the learned potential PET-MAD (99 atoms): 627 s on 16 vCPUs (AMD EPYC).", "a search for a step's saddles with the learned potential PET-MAD (99 atoms): 435 s on 16 vCPUs (AMD EPYC).", "rev-vdW-DF2 search for a saddle and its ends in our DFT code, with the learned potential PET-MAD choosing the steps (99 atoms): 705 s on 16 vCPUs (AMD EPYC).", "rev-vdW-DF2 relaxation of a slab in our DFT code (90 atoms): 40 s on 16 vCPUs (AMD EPYC).", "rev-vdW-DF2 single point on a slab in our DFT code, with a search for lower electronic states, 3 runs (90 to 99 atoms): 27 to 255 s each on 16 vCPUs (AMD EPYC).", "r²SCAN+rVV10 single point on a slab in our DFT code, with a search for lower electronic states, 2 runs (90 to 99 atoms): 124 to 126 s each on 16 vCPUs (AMD EPYC).", "optB88-vdW single point on a slab in our DFT code, with a search for lower electronic states, 2 runs (90 to 99 atoms): 44 to 58 s each on 16 vCPUs (AMD EPYC).", "RPBE single point on a slab in our DFT code, with a search for lower electronic states, 2 runs (90 to 99 atoms): 29 to 43 s each on 16 vCPUs (AMD EPYC).", "searches for saddles and their ends with a learned potential, and not DFT (99 atoms): 30 s on one shared H100.", "rev-vdW-DF2 force constants of an adsorbate by finite differences in our DFT code, 2 runs (99 atoms): 385 to 433 s each on 16 vCPUs (AMD EPYC)."]}